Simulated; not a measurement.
{"material": "amorphous SiO₂/largely crystalline HfO₂ with an oxide layer of 75% Al and 25% Hg", "family": "dipole layers between amorphous silica and largely crystalline hafnia", "design": {"dopant": "Al", "codopant": "Hg", "share": 25}, "added_cations_1e14_per_cm2": {"Al": 5.44, "Hg": 1.81}, "method": "Learned potentials made this structure. NEP89 quenched the two films, and PET-MAD relaxed them, and then, with every mass set to 25 u, melted the middle of the stack at 5000 K, held it at 3200 K for 4.5 ps, cooled it to 1400 K in 9 ps and then to 100 K, and relaxed it. r²SCAN at 500 eV (PAW, Γ point, dipole correction) then relaxed it for up to 12 steps, towards 0.12 eV/Å. Atoms tagged 0 stayed where the potentials put them, and those tagged 2 moved as one body. The undoped stacks' and crystalline oxides' values were calculated beforehand in the DFT code, with the same PAW files. A threshold shift is the vacuum step of a blank, which is the same stack with a layer of HfO₂, less this stack's.", "check_against_measurements": "This method missed its check: for six elements, differences between mean shifts were 0.32 V off, where 0.25 was allowed and predicting no change gives 0.44. That supports a large change's direction, and not its size. The other quantities are unchecked. Measured with Al alone, in other stacks: +40 mV for each 10¹⁴/cm² (Suarez-Segovia et al., IEEE Electron Device Letters), and +0.12 V for 0.56 nm of its oxide (Zheng et al., IEEE Transactions on Electron Devices, 2022). No measured shift was compared for Hg.", "limits": "There is no silicon channel, gate metal or fixed charge, and the layer was put at the interface by hand. The potentials have no explicit long-range electrostatics. PET-MAD's energies favour large dipoles more than r²SCAN's do, so it probably exaggerates differences between layers. The slab's free faces can set its gap. The melt's height is fixed by an assumed volume for each oxide, which the added thickness mostly repeats.", "note": "This is one small glass. Its step scatters from glass to glass by 0.6 to 1.2 V, depending on the layer, so only the mean of many is a prediction. A state's shares are as the DFT code divides it among the atoms, and another division would give other shares.", "zero_of_the_shifts": "The blank only adds HfO₂ to HfO₂, which should shift nothing, yet its vacuum step lies 0.26 ± 0.05 V from that of the stack with no layer, for an unknown cause. So the zero of these shifts is unsure by about that much, and those from the blank were mostly more negative than the measured ones.", "threshold_shift_of_all_cells_V": {"mean": -0.363, "standard_error": 0.088, "cells": 101, "mean_from_the_stack_with_no_layer": -0.082}, "r2SCAN": {"vacuum_step_hafnia_less_silica_eV": -1.96, "slab_gap_eV": 1.429, "highest_filled_state_shares": {"O": 0.95, "Si": 0.01, "Hf": 0.03, "Hg": 0.0, "Al": 0.01}, "lowest_empty_state_shares": {"O": 0.46, "Si": 0.0, "Hf": 0.02, "Hg": 0.49, "Al": 0.03}, "threshold_shift_V": 0.59, "largest_force_left_eV_per_angstrom": 1.19, "dopants": {"Al": {"effective_coordination_number": 3.88, "oxygen_bond_angstrom": 1.77, "share_of_its_oxygens_on_Si": 0.52, "share_of_its_oxygens_on_Hf": 0.57}, "Hg": {"effective_coordination_number": 2.34, "oxygen_bond_angstrom": 2.188, "share_of_its_oxygens_on_Si": 0.2, "share_of_its_oxygens_on_Hf": 0.6}}, "Si_O_Si_bridges": 41, "oxygens_on_one_Si": 14, "O_O_bonds": 0}, "structure_from_the_learned_potentials": {"cell_angstrom": [10.5, 10.5, 29.0], "elements": "O O Si O O O O Si Si O O Si O O O Si O O Si Si Si O O Si O O O Si O O Si Si O O O O O Si Si O O O Si Si O O Si O O Si O O O O O O O O O Si O Si Si O O O O Si Si O O Si Hf O O O Hf Hf O O O Hf O Hf O Hf Hf O O Hf Hf O O O O Hf O O O O Hf Hf O Hf Hf O O O O O O O O O Hf Hf Hf Hf O O O O O Hf O O Hf O O O O Hf O O O Hf Hf O O O Hf O O O Hg O O O Al Al O Al Al O Al O O O O O O Hg Al", "tags": "1000101110101100011011011111001100111011010100010001010111100101000010001122121211112122222221222112121221121122111212221221111111121222112212211111111111111111111", "positions_angstrom": [[9.473, 2.405, 13.556], [0.514, 7.755, 8.175], [7.578, 5.099, 6.214], [5.448, 2.96, 7.568], [8.179, 9.873, 10.783], [6.96, 9.418, 5.996], [6.176, 8.405, 11.65], [9.539, 2.767, 11.962], [1.818, 9.583, 10.254], [1.35, 4.02, 5.629], [4.001, 10.046, 13.081], [0.034, 3.964, 6.614], [0.206, 9.565, 10.261], [4.774, 7.829, 16.982], [3.249, 5.728, 5.859], [6.077, 6.374, 8.467], [7.47, 6.648, 5.64], [10.149, 6.033, 10.138], [9.505, 0.151, 10.291], [3.808, 7.034, 6.624], [4.964, 2.934, 11.134], [8.181, 3.477, 11.502], [5.039, 7.69, 5.795], [8.613, 3.072, 14.781], [1.637, 5.948, 11.954], [7.023, 0.1, 13.057], [6.015, 2.02, 10.238], [5.768, 6.86, 11.452], [6.71, 7.757, 7.9], [0.316, 5.029, 7.805], [5.333, 0.818, 9.379], [3.823, 0.321, 11.722], [4.504, 6.445, 7.998], [2.979, 3.756, 7.7], [7.745, 4.335, 14.157], [2.286, 0.269, 11.201], [9.859, 1.354, 11.279], [4.164, 3.02, 8.525], [0.127, 5.423, 11.607], [8.374, 8.391, 13.07], [4.05, 3.232, 5.377], [2.12, 6.152, 9.415], [5.555, 2.891, 5.961], [7.434, 9.339, 12.142], [9.461, 0.794, 8.808], [3.743, 1.508, 8.933], [9.966, 0.881, 7.278], [4.787, 10.26, 10.48], [0.534, 10.145, 6.965], [2.902, 4.169, 6.109], [2.411, 9.718, 8.705], [6.299, 6.271, 10.03], [6.595, 4.036, 5.449], [5.511, 3.835, 12.282], [0.008, 2.388, 7.001], [3.998, 1.908, 11.909], [4.066, 5.399, 15.676], [4.178, 6.527, 11.396], [2.38, 8.248, 10.921], [0.559, 6.25, 8.816], [9.084, 4.483, 6.048], [5.045, 6.667, 15.71], [1.488, 8.949, 7.619], [4.306, 3.838, 9.922], [8.576, 0.774, 6.468], [6.12, 1.372, 5.786], [6.996, 5.216, 7.749], [7.029, 0.372, 6.722], [2.639, 6.661, 10.896], [2.605, 8.134, 6.733], [6.599, 0.377, 8.347], [6.583, 7.89, 6.276], [1.962, 1.974, 18.038], [3.134, 9.107, 20.092], [6.563, 5.561, 23.615], [1.644, 0.313, 21.809], [4.503, 3.879, 19.435], [2.755, 9.06, 22.091], [0.248, 3.8, 11.604], [9.421, 3.811, 21.611], [5.783, 3.703, 17.866], [1.551, 5.544, 18.539], [3.012, 10.493, 17.89], [9.516, 4.057, 19.487], [4.121, 2.063, 23.58], [4.168, 7.423, 19.487], [0.169, 0.31, 23.196], [4.174, 0.314, 21.615], [9.37, 2.062, 23.571], [2.758, 2.063, 22.1], [8.005, 5.56, 22.088], [9.368, 5.566, 23.567], [6.565, 9.056, 23.616], [3.051, 2.015, 19.787], [1.312, 2.061, 23.623], [5.42, 0.307, 23.2], [4.172, 3.81, 21.616], [3.052, 5.554, 20.006], [0.788, 3.551, 18.722], [6.891, 3.808, 21.808], [7.034, 5.49, 17.941], [5.418, 7.308, 23.194], [9.863, 5.773, 17.901], [5.419, 3.809, 23.201], [8.007, 2.06, 22.093], [8.083, 5.536, 19.934], [5.617, 2.11, 19.862], [1.642, 3.811, 21.81], [7.653, 7.506, 18.051], [8.048, 0.211, 18.054], [9.419, 7.31, 21.604], [6.891, 0.309, 21.806], [1.443, 5.246, 16.433], [10.465, 8.815, 18.877], [6.997, 2.062, 18.377], [0.166, 3.811, 23.199], [6.621, 9.297, 17.361], [2.755, 5.562, 22.094], [1.311, 5.563, 23.617], [9.423, 0.314, 21.609], [9.667, 3.733, 15.784], [4.169, 7.308, 21.61], [6.564, 2.057, 23.62], [4.38, 0.241, 19.452], [8.19, 3.77, 17.99], [8.47, 2.101, 19.92], [9.511, 0.011, 19.393], [3.116, 4.036, 17.972], [2.456, 2.527, 16.064], [5.456, 5.791, 19.206], [6.571, 6.144, 16.023], [0.166, 7.31, 23.191], [0.262, 5.764, 20.064], [1.638, 7.311, 21.799], [4.121, 9.058, 23.566], [8.005, 9.059, 22.086], [8.274, 6.641, 13.962], [8.248, 9.011, 20.098], [6.889, 7.31, 21.798], [1.313, 9.057, 23.616], [9.295, 7.332, 19.407], [9.37, 9.061, 23.561], [4.12, 5.563, 23.571], [0.325, 1.003, 18.262], [1.623, 0.691, 15.097], [5.005, 7.57, 14.385], [5.48, 8.968, 19.188], [5.64, 0.592, 17.853], [7.097, 4.337, 12.517], [2.885, 4.268, 16.195], [7.918, 9.478, 15.682], [7.032, 0.294, 14.781], [3.064, 8.821, 17.133], [2.567, 7.391, 18.135], [10.207, 5.326, 16.21], [9.562, 6.679, 15.368], [9.548, 5.873, 12.693], [6.708, 6.08, 12.536], [7.644, 1.876, 15.372], [5.584, 10.07, 15.508], [2.853, 9.132, 15.455], [9.921, 9.9, 15.348], [4.366, 9.202, 14.53]]}, "structure_after_r2SCAN": {"cell_angstrom": [10.5, 10.5, 29.0], "elements": "O O Si O O O O Si Si O O Si O O O Si O O Si Si Si O O Si O O O Si O O Si Si O O O O O Si Si O O O Si Si O O Si O O Si O O O O O O O O O Si O Si Si O O O O Si Si O O Si Hf O O O Hf Hf O O O Hf O Hf O Hf Hf O O Hf Hf O O O O Hf O O O O Hf Hf O Hf Hf O O O O O O O O O Hf Hf Hf Hf O O O O O Hf O O Hf O O O O Hf O O O Hf Hf O O O Hf O O O Hg O O O Al Al O Al Al O Al O O O O O O Hg Al", "tags": "1000101110101100011011011111001100111011010100010001010111100101000010001122121211112122222221222112121221121122111212221221111111121222112212211111111111111111111", "positions_angstrom": [[9.661, 2.425, 13.572], [0.514, 7.755, 8.175], [7.578, 5.099, 6.214], [5.448, 2.96, 7.568], [8.205, 9.842, 10.74], [6.96, 9.418, 5.996], [6.175, 8.459, 11.728], [9.613, 2.738, 11.947], [1.839, 9.57, 10.251], [1.35, 4.02, 5.629], [4.022, 10.392, 13.166], [0.034, 3.964, 6.614], [0.228, 9.541, 10.269], [5.145, 8.071, 16.866], [3.249, 5.728, 5.859], [6.077, 6.374, 8.467], [7.47, 6.648, 5.64], [10.163, 6.046, 10.155], [9.534, 0.131, 10.269], [3.808, 7.034, 6.624], [5.002, 3.022, 11.105], [8.202, 3.399, 11.602], [5.039, 7.69, 5.795], [8.912, 3.251, 14.768], [1.682, 5.938, 11.939], [7.204, 0.178, 13.04], [6.023, 2.036, 10.261], [5.826, 6.892, 11.472], [6.71, 7.757, 7.9], [0.316, 5.029, 7.805], [5.346, 0.843, 9.373], [3.8, 0.479, 11.678], [4.504, 6.445, 7.998], [2.979, 3.756, 7.7], [7.87, 4.386, 14.192], [2.273, 0.269, 11.217], [9.894, 1.304, 11.3], [4.164, 3.02, 8.525], [0.181, 5.41, 11.577], [8.393, 8.387, 13.053], [4.05, 3.232, 5.377], [2.127, 6.162, 9.425], [5.555, 2.891, 5.961], [7.494, 9.365, 12.117], [9.461, 0.794, 8.808], [3.743, 1.508, 8.933], [9.966, 0.881, 7.278], [4.801, 10.326, 10.536], [0.534, 10.145, 6.965], [2.902, 4.169, 6.109], [2.411, 9.718, 8.705], [6.331, 6.322, 10.042], [6.595, 4.036, 5.449], [5.575, 3.858, 12.303], [0.008, 2.388, 7.001], [3.89, 2.077, 11.817], [4.598, 5.573, 15.609], [4.228, 6.551, 11.432], [2.425, 8.256, 10.946], [0.559, 6.25, 8.816], [9.084, 4.483, 6.048], [5.452, 6.917, 15.595], [1.488, 8.949, 7.619], [4.366, 3.902, 9.886], [8.576, 0.774, 6.468], [6.12, 1.372, 5.786], [6.996, 5.216, 7.749], [7.029, 0.372, 6.722], [2.688, 6.669, 10.885], [2.605, 8.134, 6.733], [6.599, 0.377, 8.347], [6.583, 7.89, 6.276], [2.446, 2.232, 17.939], [3.678, 9.419, 19.885], [7.153, 5.883, 23.448], [2.234, 0.635, 21.642], [5.032, 4.165, 19.243], [3.345, 9.382, 21.924], [0.276, 3.79, 11.53], [10.011, 4.133, 21.443], [6.281, 4.031, 17.65], [2.072, 5.788, 18.339], [3.529, 10.796, 17.705], [10.034, 4.347, 19.345], [4.711, 2.385, 23.412], [4.677, 7.688, 19.362], [0.759, 0.631, 23.029], [4.764, 0.635, 21.448], [9.96, 2.384, 23.403], [3.348, 2.384, 21.933], [8.595, 5.882, 21.92], [9.958, 5.887, 23.399], [7.155, 9.378, 23.448], [3.591, 2.299, 19.635], [1.902, 2.383, 23.456], [6.01, 0.629, 23.033], [4.762, 4.132, 21.449], [3.591, 5.823, 19.802], [1.262, 3.782, 18.58], [7.481, 4.13, 21.641], [7.535, 5.809, 17.778], [6.008, 7.63, 23.026], [10.437, 6.111, 17.68], [6.009, 4.131, 23.034], [8.597, 2.382, 21.926], [8.639, 5.891, 19.727], [6.184, 2.42, 19.629], [2.232, 4.133, 21.643], [8.203, 7.796, 17.898], [8.509, 0.48, 17.957], [10.009, 7.631, 21.437], [7.481, 0.631, 21.639], [1.922, 5.456, 16.212], [10.95, 9.118, 18.449], [7.499, 2.376, 18.094], [0.756, 4.132, 23.032], [7.11, 9.536, 17.256], [3.345, 5.884, 21.926], [1.901, 5.885, 23.45], [10.013, 0.636, 21.441], [10.044, 4.052, 15.578], [4.759, 7.63, 21.442], [7.154, 2.379, 23.452], [4.938, 0.537, 19.304], [8.697, 4.104, 17.841], [9.069, 2.371, 19.684], [9.974, 0.44, 19.265], [3.599, 4.207, 17.763], [2.751, 2.736, 15.885], [5.986, 6.088, 19.033], [7.053, 6.575, 15.818], [0.756, 7.632, 23.024], [0.798, 6.072, 19.858], [2.228, 7.633, 21.632], [4.712, 9.38, 23.398], [8.595, 9.381, 21.918], [8.444, 6.686, 13.977], [8.951, 9.321, 19.905], [7.479, 7.632, 21.631], [1.903, 9.379, 23.448], [9.857, 7.588, 19.236], [9.96, 9.383, 23.394], [4.71, 5.885, 23.404], [0.828, 1.181, 17.975], [2.572, 0.835, 14.934], [5.205, 7.777, 14.26], [6.025, 9.238, 19.041], [6.128, 0.871, 17.652], [7.164, 4.364, 12.564], [3.349, 4.471, 16.001], [8.501, 9.775, 15.629], [7.515, 0.48, 14.71], [3.492, 9.086, 17.099], [2.971, 7.664, 18.03], [10.685, 5.607, 15.981], [10.028, 6.991, 15.17], [9.634, 5.817, 12.723], [6.826, 6.121, 12.543], [7.988, 2.076, 15.515], [6.053, 10.156, 15.411], [3.137, 9.344, 15.385], [10.51, 9.458, 16.248], [4.772, 9.421, 14.399]]}, "run_times": ["melt and quench of 2 cells with the learned potential PET-MAD, 64 runs (163 atoms): 2,232 to 5,127 s each on 4 vCPUs (AMD EPYC, Intel Xeon).", "r²SCAN relaxation, 123 runs (163 atoms): 96 to 1,731 s each on 16 vCPUs (AMD EPYC, Intel Xeon).", "HSE06 single point, 3 runs (163 atoms): 412 to 767 s each on 16 vCPUs (AMD EPYC, Intel Xeon)."]}